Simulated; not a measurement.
{"formula": "LiGaS2", "space_group": "Pna2_1", "property": "relaxed structure and ground state", "method": {"name": "PBE", "program": "dft", "in_general": "The crystal is relaxed with density functional theory in a plane-wave PAW code, using PBE, a GGA functional, with spin. DFT starts from a learned potential's guess (PET-MAD or PET-OMat) where that lies near the starting structure, and from the starting structure too where the guess goes far. A few collinear magnetic orders are tried wherever a moment survives, and the relaxation keeps the starting symmetry unless such an order lowers it. All this is at 0 K, for perfectly ordered crystals, without zero-point energy, spin–orbit coupling, a Hubbard U or long-range dispersion forces."}, "values": {"volume_Å3_per_atom": 20.56, "density_g_per_cm3": 2.84, "formation_energy_eV_per_atom": -1.041, "band_gap_eV": 2.94, "least_direct_gap_eV": 2.94, "magnetic_order": "none"}, "structure": {"cell": {"a": 6.596, "b": 7.918, "c": 6.3}, "sites": [["Li", "4a", 0.0866, 0.1224, 0], ["Ga", "4a", 0.0733, 0.626, 0.0033], ["S", "4a", 0.0671, 0.6174, 0.3702], ["S", "4a", 0.0942, 0.1352, 0.3881]], "relaxed_in": "PBE", "starting_structure": "a measured one from the Crystallography Open Database", "before_relaxation": {"space_group": "Pna2_1", "cell": {"a": 6.513, "b": 7.863, "c": 6.218}, "sites": [["Li", "4a", 0.083, 0.123, 0], ["Ga", "4a", 0.0735, 0.626, 0.0068], ["S", "4a", 0.0662, 0.6164, 0.3734], ["S", "4a", 0.0944, 0.1367, 0.392]]}}, "measured": ["Measured at an unlisted temperature: a = 6.513 Å, b = 7.863 Å and c = 6.218 Å (Isaenko et al., Crystal Research and Technology 38, 379, 2003; COD 1531588). The relaxed volume is 3.3% larger. In the measured cell, the relaxed fractional coordinates put every atom within 0.03 Å of its measured place."], "notes_on_the_results": {"notes": ["Relaxed LiGaS₂: space group Pna2_1, 16 atoms in the primitive cell, 20.56 Å³ per atom, 2.84 g/cm³", "Neighbours: Li has 4 S at 2.43 to 2.47 Å [LiS₄ tetrahedron, angles 107 to 114°]. Ga has 4 S (1 at 2.30 and 3 at 2.31 Å) [GaS₄ tetrahedron]. S1 has 2 Ga at 2.30 and 2.31 Å and 2 Li at 2.43 and 2.44 Å. S2 has 2 Ga at 2.31 Å and 2 Li at 2.45 and 2.47 Å. The shortest Li–Ga distance is 3.77 Å, Ga–Ga 3.84 Å and Li–Li 3.87 Å.", "Formation energy: −1.041 eV per atom, from bcc Li (space group Im-3m), α-Ga (space group Cmce) and orthorhombic S₈ (space group Fddd).", "Magnetism: no moments survive from a start with parallel spins.", "Band gap (PBE): 2.94 eV, direct, at Γ."]}, "run_times": {"this_calculation": ["PBE single point, 2 runs (16 atoms): 8 s (36 k-points, spin-polarised) and 11 s (120 k-points) on 4 vCPUs (AMD EPYC).", "PBE relaxation (16 atoms, 36 k-points, 5 steps): 9 s on 4 vCPUs (AMD EPYC).", "PBE single point with band energies, 2 runs (16 atoms, 36 k-points): 6 s (bands at 4 k-points) and 15 s (bands at 55 k-points) on 4 vCPUs (AMD EPYC).", "Together these used 3.3 vCPU-minutes."]}}